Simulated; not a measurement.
{"series": "Guests put into the same voids of amorphous TiN, in which only the guest changes", "guest": "Li", "host": "amorphous TiN", "what": "One extra Li atom, put in turn into each cell's roomiest void and the roomiest that lies 4.5 Å or more from that, and the lowest way that was found out of the place in which it comes to rest. That can be the site of a host atom, which it has pushed away. These are single hops, often uphill or with neighbours moving too, and not a path across the film.", "method": "Plane-wave PAW DFT in our DFT code, in neutral cells at the host's own lattice, with a Gaussian smearing of 0.1 eV and no vibrational terms. r²SCAN relaxed the atoms to about 0.025 eV/Å, and ran climbing-image elastic bands to 0.06, at the one k-point (¼, ¼, ¼) and without the program's default test that a top has only one unstable direction. Its energies are single points with a search for lower electronic states, on a shifted 2×2×2 mesh, with a smooth cutoff centred on 510 eV, and are extrapolated to no smearing. PBEsol and RPBE have the same structures, scaled to the host's volume in that functional, with no relaxation or search of their own, so a very low barrier can come out negative. They start from r²SCAN's state, or for a foreign guest from V to Ni afresh, with a moment on it.", "search": "The learned potential PET-MAD-S 1.6 let the guest fall, up to six times, to any lower state that it found within 2 Å or behind a barrier under 0.3 eV. It then pulled it in up to 16 directions until it rested in a well 2 Å or more away, and relaxed up to six of those paths. r²SCAN ran up to four of the lowest. From r²SCAN's start, another learned potential then made bands to up to 32 points around the guest, and r²SCAN ran up to three of the lowest. Where r²SCAN met a lower start, both searches proposed again from there, for up to six rounds in all. r²SCAN's lowest band from the last start that moves the guest 1.8 Å or more is given, with any that ends in a well preferred.", "definitions": "The solution energy is the cell's with the guest, less the host's and that of an atom of the guest's element. Where the host relaxed to a lower state once the guest was taken out, that state is the reference (host_settled_by_eV). The barrier is the path's top over its start, and the top over the element is the sum of those two. Any settling of the glass along the path counts in its top and end. Where the guest's resting place includes the chief moves of a still lower state, which the same cell reached once a guest was taken out in another run, that one is the reference (host_settled_in_another_run_by_eV). An element's reference is its crystal, relaxed in each functional: body-centred cubic Li. A rate is (kT/h) exp(−barrier/kT), with that prefactor assumed, for a guest that is already at the start. It ignores the hop back, and so is no rate of diffusion. Neighbours lie within 0.45 Å of the sum of the two covalent radii. Charges and volumes are Bader's, and are null where the program warned of unstable basins at or beside the guest, and for Be, whose charges proved erratic. Moments are Hirshfeld's, and in a host that is otherwise no magnet a small one on the cell alone may be an artefact. atoms_near lists those within 3.6 Å of the guest, by their x, y and z from it in Å. band is at the one k-point, and gives each image's distance of the guest from its start in Å, and its energy in eV. Of the other bands, an unfinished one was usually stopped as too high, so its top is no saddle, and one to no well ends under 0.05 eV below its top. band's_warnings are the program's own codes. estimated_change_at_a_relaxed_volume_eV comes from the pressures and the bulk modulus, and isn't included in any value.", "lab_check": "This missed its check. It rests on three loose measurements of Cu's activation energy, with a mark of 25% on average. The last probably includes the energy of solution, and our mean top over the element is 58% under it. We found no value that we could use for amorphous Ta–N, Ta–Si–N, Ti–Si–N, W–N or a carbide. In 32 scored cases in metallic glasses the same barrier was on average 53% off, and too low in all. So these single hops' barriers and rates shouldn't be taken for those of long-range diffusion. No solution energy was checked.", "known_errors": "Sites differ, so in nitrides and carbides a case's mean solution energy has a standard error of about 0.24 eV (34% of its typical size), and its mean barrier one of 0.23 eV (18%). In other hosts those are 0.16 eV (26%) and 0.18 eV (16%). A missed path leaves a barrier too high, and a missed site leaves a solution energy too high and usually its barrier too low. A settling of the glass that no run exposed counts as binding, and leaves a solution energy too low. The later rounds of the search lowered the first round's top by over 0.1 eV in 161 of 791 voids. In 5% of hops the motion across the top is chiefly the host's, so the barrier of the guest's own step may differ. In 15 cases, a search twice as hard from another seed moved 90 solution energies by a mean of 0.24 eV (31% of their mean size): 22 down and 14 up by over 0.1 eV, and at worst by 2.0. It moved 88 barriers by a mean of 0.29 eV (22% of their mean size): 22 down and 24 up by over 0.1 eV, and at worst by 2.5. It moved those 15 cases' mean barriers by a mean of 0.16 eV (12% of their mean size). Going from the one k-point to the mesh moved 1309 barriers of voids and vacancies by a mean of 0.05 eV (5% of their mean size), and a 3×3×3 mesh then moved 16 voids' barriers by a mean of 0.02 eV (1% of their mean size). VASP's r²SCAN, on the same structures, differed from 23 barriers by a mean of 0.005 eV (0.5% of their mean size). The test of a top's order left 13 voids' barriers unchanged, 12 of them in metallic glasses. Three more, in trial cells of nitrides, gave no comparison, as the repeat found a lower start. No larger cell was tried.", "the_host": {"cells": "2 periodic cells with no surface, chosen from four or five for a low energy and no strong Bragg peak, though so small a cell can be partly ordered or demixed. Learned potentials quenched them from the melt (PET-MAD-S 1.6 at about 700 and 2000 K/ps), with springs to keep hot anions from pairing. The learned PET-MAD-S 1.6 annealed each briefly and kept whichever of 340 or more local disturbances, swaps of unlike atoms among them, lowered it, and r²SCAN relaxed it to about zero stress. Such a glass can still settle further, and a deposited film can be more porous, less pure or crystalline.", "atoms_in_a_cell": {"N": 60, "Ti": 60}, "in_r²SCAN_without_spin": {"density_g_cm3": 4.77, "one_cell's_rough_bulk_modulus_GPa": 200, "states_at_the_Fermi_level_per_eV_and_atom": 0.4, "mean_Bader_charges_e": {"N": -1.73, "Ti": 1.73}}}, "over_the_voids": {"solution_energy_eV": {"count": 4, "mean": {"PBEsol": -0.63, "RPBE": -0.33}, "r²SCAN's_range": [-0.97, 0.08], "r²SCAN's_standard_error": 0.22, "methods'_agreement_beyond_0.05_eV": {"on_each_member's_sign": {"agree": 3, "disagree": 0, "too_close_to_tell": 1}, "on_each_pair's_order": {"agree": 6, "disagree": 0}}}, "barrier_eV": {"count": 4, "mean": {"r²SCAN": 1.07, "PBEsol": 1.06, "RPBE": 0.99}, "r²SCAN's_range": [0.62, 1.74], "r²SCAN's_standard_error": 0.25, "methods'_agreement_beyond_0.05_eV": {"on_each_member's_sign": {"agree": 4, "disagree": 0}, "on_each_pair's_order": {"agree": 6, "disagree": 0}}}, "top_over_the_element_eV": {"count": 4, "mean": {"r²SCAN": 0.64, "PBEsol": 0.44}, "r²SCAN's_range": [0.78], "r²SCAN's_standard_error": 0.08, "methods'_agreement_beyond_0.05_eV": {"on_each_member's_sign": {"agree": 4, "disagree": 0}, "on_each_pair's_order": {"agree": 4, "disagree": 0, "too_close_to_tell": 2}}}}, "voids": [{"cell": 1, "solution_energy_eV": {"PBEsol": -0.5, "RPBE": -0.27}, "barrier_eV": {"PBEsol": 0.77, "RPBE": 0.74}, "top_over_the_element_eV": {"PBEsol": 0.28, "RPBE": 0.46}, "end_over_start_eV": {"PBEsol": 0.67}, "log10_of_the_hop's_rate_per_s": {"100 °C": {"r²SCAN": 2.7, "PBEsol": 2.4, "RPBE": 2.9, "spread": 0.5}, "400 °C": {"r²SCAN": 7.5, "PBEsol": 7.4, "RPBE": 7.6, "spread": 0.2}}, "in_r²SCAN": {"start's_distance_from_the_void_Å": 0.7, "at_the_start": {"neighbours": {"N": {"count": 4, "shortest_Å": 1.92, "mean_Å": 2.13}, "Ti": {"count": 8, "shortest_Å": 2.44, "mean_Å": 2.83}}, "charge_e": 0.85, "volume_Å³": 2.9, "moment_μB": 0.0}, "host_atoms_displaced_over_1_Å_at_the_start": {}, "rise_in_the_cell's_pressure_on_insertion_GPa": 0.64, "estimated_change_at_a_relaxed_volume_eV": {"solution_energy": -0.01, "barrier": 0.0}, "at_the_top": {"neighbours": {"N": {"count": 5, "shortest_Å": 1.96, "mean_Å": 2.21}, "Ti": {"count": 8, "shortest_Å": 2.37, "mean_Å": 2.74}}, "charge_e": 0.84, "volume_Å³": 2.8, "moment_μB": 0.0}, "moving_most_across_the_top": "the guest", "at_the_end": {"neighbours": {"N": {"count": 3, "shortest_Å": 1.85, "mean_Å": 1.9}, "Ti": {"count": 8, "shortest_Å": 2.43, "mean_Å": 2.69}}, "charge_e": 0.83, "volume_Å³": 2.7, "moment_μB": 0.0}, "jump_Å": 2.66, "neighbours_left_behind": 8, "other_atoms_that_moved_over_1_Å": [], "band": [[0.0, 0.0], [0.3, 0.07], [0.8, 0.24], [1.0, 0.35], [1.5, 0.63], [2.0, 0.77], [2.7, 0.7]], "other_bands'_tops_eV": ["0.77", "1.61", "3.16 (unfinished)"], "proposed_paths_that_gave_no_band": 1, "moved_with_spin": false, "rise_in_the_cell's_pressure_from_start_to_top_GPa": 0.15}}, {"cell": 1, "doubts": ["Some of these results are doubtful; see the notes after them."], "solution_energy_eV": {"r²SCAN": 0.08, "PBEsol": -0.02, "RPBE": 0.24}, "barrier_eV": {"r²SCAN": 0.62, "PBEsol": 0.58, "RPBE": 0.51}, "top_over_the_element_eV": {"r²SCAN": 0.71, "PBEsol": 0.57, "RPBE": 0.75}, "end_over_start_eV": {"r²SCAN": 0.56, "RPBE": 0.47}, "log10_of_the_hop's_rate_per_s": {"100 °C": {"r²SCAN": 4.5, "PBEsol": 5.0, "RPBE": 6.0, "spread": 1.5}, "400 °C": {"r²SCAN": 8.5, "PBEsol": 8.8, "RPBE": 9.3, "spread": 0.8}}, "in_r²SCAN": {"start's_distance_from_the_void_Å": 0.4, "at_the_start": {"neighbours": {"N": {"count": 4, "shortest_Å": 1.97, "mean_Å": 2.01}, "Ti": {"count": 8, "shortest_Å": 2.45, "mean_Å": 2.77}}, "charge_e": 0.85, "volume_Å³": 2.7, "moment_μB": 0.0}, "host_atoms_displaced_over_1_Å_at_the_start": {}, "rise_in_the_cell's_pressure_on_insertion_GPa": 0.5, "estimated_change_at_a_relaxed_volume_eV": {"solution_energy": 0.0, "barrier": 0.0}, "at_the_top": {"neighbours": {"N": {"count": 4, "shortest_Å": 1.97, "mean_Å": 2.06}, "Ti": {"count": 6, "shortest_Å": 2.51, "mean_Å": 2.62}}, "charge_e": 0.85, "volume_Å³": 2.7, "moment_μB": 0.0}, "moving_most_across_the_top": "Ti, 2.5 Å from the guest", "at_the_end": {"neighbours": {"N": {"count": 3, "shortest_Å": 1.9, "mean_Å": 1.96}, "Ti": {"count": 8, "shortest_Å": 2.39, "mean_Å": 2.88}}, "charge_e": 0.85, "volume_Å³": 3.0, "moment_μB": 0.0}, "jump_Å": 2.79, "neighbours_left_behind": 8, "other_atoms_that_moved_over_1_Å": ["Ti 2.0"], "band": [[0.0, 0.0], [0.1, 0.45], [0.2, 0.58], [0.3, 0.7], [0.4, 0.55], [0.4, 0.43], [1.0, 0.56], [1.7, 0.68], [2.4, 0.62], [2.8, 0.58]], "band's_warnings": ["neb_end_point"], "other_bands'_tops_eV": ["1.22", "1.20 (unfinished)", "1.33 (unfinished)", "1.40 (unfinished)"], "moved_with_spin": false, "rise_in_the_cell's_pressure_from_start_to_top_GPa": 0.11}, "notes_on_the_results": {"doubts": ["The motion across the top is chiefly that of other atoms, so the barrier of the hopping atom's own step may differ."]}}, {"cell": 2, "doubts": ["Some of these results are doubtful; see the notes after them."], "solution_energy_eV": {"r²SCAN": -0.97, "PBEsol": -1.12, "RPBE": -0.8}, "barrier_eV": {"r²SCAN": 1.74, "PBEsol": 1.79, "RPBE": 1.6}, "top_over_the_element_eV": {"r²SCAN": 0.78, "PBEsol": 0.67, "RPBE": 0.8}, "end_over_start_eV": {"r²SCAN": 1.58, "PBEsol": 1.59, "RPBE": 1.45}, "log10_of_the_hop's_rate_per_s": {"100 °C": {"r²SCAN": -10.6, "PBEsol": -11.2, "RPBE": -8.7, "spread": 2.5}, "400 °C": {"r²SCAN": 0.1, "PBEsol": -0.2, "RPBE": 1.2, "spread": 1.4}}, "host_settled_by_eV": {"r²SCAN": 0.32}, "in_r²SCAN": {"start's_distance_from_the_void_Å": 0.9, "at_the_start": {"neighbours": {"N": {"count": 3, "shortest_Å": 2.0, "mean_Å": 2.07}, "Ti": {"count": 8, "shortest_Å": 2.66, "mean_Å": 2.92}}, "charge_e": 0.87, "volume_Å³": 3.3, "moment_μB": 0.0, "cell's_moment_μB": 0.4}, "host_atoms_displaced_over_1_Å_at_the_start": {}, "rise_in_the_cell's_pressure_on_insertion_GPa": 0.36, "estimated_change_at_a_relaxed_volume_eV": {"solution_energy": -0.02, "barrier": -0.05}, "at_the_top": {"neighbours": {"N": {"count": 3, "shortest_Å": 1.92, "mean_Å": 2.03}, "Ti": {"count": 7, "shortest_Å": 2.26, "mean_Å": 2.78}}, "charge_e": 0.85, "volume_Å³": 2.8, "moment_μB": 0.0, "atoms_near": "N 0.92 -1.10 1.28; N -1.25 1.38 0.50; N -0.33 0.99 -1.97; Ti -2.01 0.03 -1.03; Ti 2.37 -0.38 -0.15; N -1.56 -1.84 -0.50; Ti 0.03 1.82 1.93; Ti 0.28 -2.66 -0.11; N 1.33 -1.67 -1.62; N 2.48 1.59 -0.40; Ti 0.73 -0.32 -2.96; Ti -1.23 2.71 -1.14; Ti 1.44 2.16 -1.96; Ti 1.97 -0.25 2.69; Ti -2.92 0.98 1.45"}, "moving_most_across_the_top": "the guest", "at_the_end": {"neighbours": {"N": {"count": 4, "shortest_Å": 1.88, "mean_Å": 2.08}, "Ti": {"count": 7, "shortest_Å": 2.3, "mean_Å": 2.7}}, "charge_e": 0.84, "volume_Å³": 2.8, "moment_μB": 0.0}, "jump_Å": 3.12, "neighbours_left_behind": 8, "other_atoms_that_moved_over_1_Å": [], "band": [[0.0, 0.0], [0.4, 0.16], [0.8, 0.56], [1.3, 1.08], [1.8, 1.56], [2.4, 1.71], [2.7, 1.63], [3.1, 1.56]], "other_bands'_tops_eV": ["1.71", "1.71", "1.71", "2.31 (unfinished)"], "moved_with_spin": false, "rise_in_the_cell's_pressure_from_start_to_top_GPa": 0.78}, "notes_on_the_results": {"doubts": ["The host settled by 0.3 eV around this guest, so its cell is no longer quite the one that other guests met."]}}, {"cell": 2, "doubts": ["Some of these results are doubtful; see the notes after them."], "barrier_eV": {"PBEsol": 1.1, "RPBE": 1.12}, "end_over_start_eV": {"PBEsol": 1.08}, "log10_of_the_hop's_rate_per_s": {"100 °C": {"r²SCAN": -2.7, "PBEsol": -2.0, "RPBE": -2.3, "spread": 0.7}, "400 °C": {"r²SCAN": 4.5, "PBEsol": 4.9, "RPBE": 4.7, "spread": 0.4}}, "host_settled_in_another_run_by_eV": {"r²SCAN": 0.33}, "in_r²SCAN": {"start's_distance_from_the_void_Å": 0.2, "at_the_start": {"neighbours": {"N": {"count": 4, "shortest_Å": 2.0, "mean_Å": 2.02}, "Ti": {"count": 8, "shortest_Å": 2.61, "mean_Å": 2.82}}, "charge_e": 0.86, "volume_Å³": 2.9, "moment_μB": 0.0}, "host_atoms_displaced_over_1_Å_at_the_start": {"N": 1, "Ti": 1}, "rise_in_the_cell's_pressure_on_insertion_GPa": 1.43, "estimated_change_at_a_relaxed_volume_eV": {"solution_energy": -0.1, "barrier": 0.03}, "at_the_top": {"neighbours": {"N": {"count": 2, "shortest_Å": 2.04, "mean_Å": 2.17}, "Ti": {"count": 7, "shortest_Å": 2.51, "mean_Å": 2.89}}, "charge_e": 0.88, "volume_Å³": 3.5, "moment_μB": 0.0, "atoms_near": "N 0.35 -0.07 2.01; N -1.24 1.52 -1.20; Ti 0.76 -1.88 1.47; Ti 0.58 1.19 -2.15; N -2.18 -0.98 -0.94; N 1.40 -0.79 -2.12; Ti -2.57 0.77 0.24; N -0.65 -2.70 0.39; N 1.23 2.46 -0.82; N 2.46 -1.45 0.72; Ti -0.46 2.93 0.19; Ti -0.87 -2.50 -1.68; Ti -1.44 0.51 2.76; N -1.79 2.14 1.56; Ti -1.97 0.08 -2.60; N -2.82 -0.70 1.72; Ti -2.52 -2.25 0.60; Ti 1.44 1.47 2.85; Ti 3.28 -0.90 -0.92"}, "moving_most_across_the_top": "the guest", "at_the_end": {"neighbours": {"N": {"count": 4, "shortest_Å": 2.09, "mean_Å": 2.23}, "Ti": {"count": 8, "shortest_Å": 2.49, "mean_Å": 2.85}}, "charge_e": 0.87, "volume_Å³": 3.3, "moment_μB": 0.0}, "jump_Å": 2.25, "neighbours_left_behind": 8, "other_atoms_that_moved_over_1_Å": [], "band": [[0.0, 0.0], [0.3, 0.17], [0.8, 0.59], [1.3, 1.01], [1.8, 1.13], [1.9, 1.12], [2.2, 1.07]], "other_bands'_tops_eV": ["1.13", "1.58", "1.70", "1.68 (unfinished)", "3.46 (unfinished)"], "moved_with_spin": false, "rise_in_the_cell's_pressure_from_start_to_top_GPa": -0.33}, "notes_on_the_results": {"doubts": ["The end lies under 0.05 eV below the top, on the band or in the single points, so the guest may fall straight back."]}}], "run_times": ["a search for paths on the learned potential PET-MAD-S 1.6 (121 atoms): 2,261 s on 16 vCPUs (AMD EPYC).", "r²SCAN relaxations and elastic bands in our DFT code, for a guest in a void, 4 runs (121 atoms): 585 to 1,296 s each on 16 vCPUs (Intel Xeon 6975P-C, Intel Xeon Platinum 8488C).", "searches for saddles and their ends with a learned potential, and not DFT, 6 runs (121 atoms): 51 to 112 s each on one shared H100.", "r²SCAN relaxations and elastic bands in our DFT code, for a guest in a void, 8 runs (121 atoms): 25 to 77 s each on one H100.", "searches for lower electronic states, and single points in r²SCAN, PBEsol and RPBE, in our DFT code, 5 runs (120 to 121 atoms): 42 to 127 s each on one H100.", "a search for paths on the learned potential PET-MAD-S 1.6, 2 runs (121 atoms): 1,273 to 1,430 s each on 4 vCPUs (Intel Xeon).", "r²SCAN relaxation of an element's crystal in our DFT code (1 atoms): 8 s on 8 vCPUs (AMD EPYC).", "PBEsol relaxation of an element's crystal in our DFT code (1 atoms): 7 s on 8 vCPUs (AMD EPYC).", "RPBE relaxation of an element's crystal in our DFT code (1 atoms): 6 s on 8 vCPUs (AMD EPYC).", "searches for lower electronic states, and single points in r²SCAN, PBEsol and RPBE, in our DFT code, 2 runs (120 atoms): 33 to 42 s each on one H200."]}